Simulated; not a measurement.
{"formula": "Ta3V2Mo", "space_group": "Cmmm", "property": "orbital make-up of the electronic states", "method": {"name": "r²SCAN, with Löwdin's projections of the states", "program": "our DFT code", "known_error": "In our tests on 61 crystals, our DFT code and VASP agreed within 0.05 eV on a centre and 1 point on a share nine times in ten, but another choice of orbitals often changes a share by 10 to 60% of itself, and typically moves a centre by 0.1 eV, or by 0.3 for an early metal's d and 0.7 for a metal's p."}, "notes": ["Our DFT code projects the states on free atoms' orbitals, made orthogonal by Löwdin's method, and our own script averages over energy, so counts and shares are approximate.", "A shell's centre is the mean energy of the middle 80% of its filled states, over all its element's atoms, and its marks are the means around their 10% and 90% points. Its count includes its share of the bonds, so a formally empty shell has one too.", "Energies are from the Fermi level, and states are counted down to −17 eV. A shell may have gaps between its marks, so its centre is a mean and needn't be a level. Weight in a distant band can pull a mark far out, and the centre too.", "Densities of states are of both spins, and are converged to about 5%, except beside narrow peaks and in dips. Those at the Fermi level are averaged over about 0.1 eV, so beside a steep edge they take in its tail.", "The rest of the states lies in shells that aren't named, such as most elements' outer s, or in no orbital, as between the atoms. Most metals' empty p shells aren't projected on, so their neighbours' counts and shares take in part of that weight.", "These states are calculated without spin–orbit coupling, which would split Ta 5d.", "The remaining notes are on the crystal's structure and ground state.", "r²SCAN can give a metal moments that are too large, or that the real one lacks, and can choose the wrong order.", "r²SCAN's large moments on V made several metals' volumes over 5% too large in our tests."], "values": {"filled_shells": {"Ta 5d": {"electrons_per_atom": 4.0, "centre_eV": -2.01, "lower_mark_eV": -3.8, "upper_mark_eV": -0.5}, "V 3d": {"electrons_per_atom": 3.9, "centre_eV": -1.46, "lower_mark_eV": -3.3, "upper_mark_eV": -0.3}, "Mo 4d": {"electrons_per_atom": 5.4, "centre_eV": -2.09, "lower_mark_eV": -3.9, "upper_mark_eV": -0.6}}, "states_at_the_fermi_level_per_eV_per_atom": 0.84, "mean_states_per_eV_per_atom_in_ranges_from_the_fermi_level": {"−1.5 to 0 eV": 1.32, "−0.3 to 0 eV": 1.09, "0 to 0.3 eV": 0.82, "0 to 1.5 eV": 0.62}, "shares_at_the_fermi_level_percent": {"V 3d": 37, "Ta 5d": 36, "Mo 4d": 10, "the rest": 16}, "states_at_the_fermi_level_per_eV_per_atom_of_its_element": {"Ta 5d": 0.61, "V 3d": 0.95, "Mo 4d": 0.51}}, "structure": {"cell": {"a": 4.508, "b": 13.574, "c": 6.387}, "sites": [["Ta", "4k", 0, 0, 0.2508], ["Ta", "8n", 0, 0.332, 0.2507], ["V", "2b", 0.5, 0, 0], ["V", "2c", 0.5, 0, 0.5], ["V", "4i", 0, 0.1674, 0], ["Mo", "4j", 0, 0.164, 0.5]], "relaxed_in": "r²SCAN", "starting_structure": "a calculated one from the Alexandria database"}, "ground_state": {"method": "r²SCAN", "program": "our DFT code", "energy_above_hull_meV_per_atom": 72, "magnetic_order": "antiferromagnetic"}, "notes_on_the_results": {"notes": ["Within 1.5 eV of the Fermi level the density of states, per eV and atom and averaged over about 0.1 eV, is highest (1.53) at −0.85 eV. It stays above half of that from −2.12 to +0.58 eV, which reaches beyond those 1.5 eV. Within 1.5 eV of the Fermi level it is lowest (0.36) at +0.95 eV."]}, "run_times": {"this_property": ["Our DFT code, r²SCAN single point with density of states (24 atoms, 192 k-points, 1,350-point k-mesh for the density of states, spin-polarised): 5.8 min on 16 vCPUs (AMD EPYC)."]}}